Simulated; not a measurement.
{"formula": "Be2SeS", "space_group": "I-42d", "property": "point defect", "of": {"defect": "Se vacancy"}, "method": {"name": "DD-RSH-CAM supercell at one k-point, with the atoms held where r²SCAN left them after a search in PBEsol, and corrected for its size", "program": "VASP 6.6.1, with our DFT code for the band gap and the permittivities, and pydefect 0.10.1 for the correction", "known_error": "Seven anion vacancies' levels were 0.2 eV from measured ones on average."}, "notes": ["Charges from +2 to 0 were calculated, in a supercell of 64 atoms whose images lie 10.0 Å apart. There, at one mean-value k-point, away from Γ, VASP relaxed seven defect structures with PBEsol, and then, with r²SCAN, the best at each charge that the defect held. A relaxation stops, often at its first step in the second functional, once it is predicted to gain under 4 meV more in the first or 8 meV in the second, and that gain is counted. One that runs out of steps may have up to 50 meV left. The size correction (after Kumagai and Oba) uses a static permittivity of 7.3.", "The remaining notes are on the crystal's structure and ground state.", "The gap in r²SCAN is typically 20 to 30% too narrow, by our tests."], "caution": "Some of these results are doubtful; see the notes after them.", "values": {"host_band_gap_eV": 4.21, "stable_charges": [2, 1, 0], "further_charges_may_be_stable": true, "transition_levels": [{"charges": "+2/+1", "above_valence_band_eV": 2.38, "below_conduction_band_eV": 1.83}, {"charges": "+1/0", "above_valence_band_eV": 2.52, "below_conduction_band_eV": 1.7}]}, "structure": {"cell": {"a": 5.015, "c": 10.022}, "sites": [["Be", "8d", 0.268, 0.25, 0.125], ["Se", "4a", 0, 0, 0], ["S", "4b", 0, 0, 0.5]], "relaxed_in": "r²SCAN", "starting_structure": "a calculated one from the Alexandria database"}, "ground_state": {"method": "r²SCAN", "program": "our DFT code", "energy_above_hull_meV_per_atom": 10, "magnetic_order": "none"}, "notes_on_the_results": {"notes": ["VASP then ran DD-RSH-CAM on three of the defect's structures and on the perfect cell, with the atoms held. Those are the states that were stable in r²SCAN or might become so, and the hybrid hasn't tested any other charge. The valence-band top is the perfect cell's highest level, moved by r²SCAN's step from its k-point to the true top, and the gap of 4.2 eV is DD-RSH-CAM's by our DFT code. DD-RSH-CAM's share of exact exchange falls from 100% at short range to 19% at long range, which is the inverse of the crystal's electronic permittivity, and is half way between at 0.4 Å.", "As the Fermi level rises through the gap, the defect's charge goes from +2 to +1, then 0. (+2/+1) lies 2.38 eV above the valence-band top and 1.83 eV below the conduction-band bottom. (+1/0) lies 2.52 eV above the valence-band top and 1.70 eV below the conduction-band bottom. No negative state was found to be stable in the gap.", "Counting from the valence-band top, the study from r²SCAN's energies, in HSE06's gap of 3.7 eV, has (+2/+1) at 1.96 eV; (+1/0) at 2.10 eV. That puts (+2/+1) 1.74 eV and (+1/0) 1.59 eV below HSE06's conduction-band bottom.", "At a charge of +2, its 4 nearest Be (at first 2.22 Å away) move about 0.5 Å outwards. At a charge of +1, with one unpaired electron and 71% of the atoms' spin on four Be, its 4 nearest Be (at first 2.22 Å away) move about 0.2 Å outwards. At a charge of 0, its 4 nearest Be (at first 2.22 Å away) move about 0.15 Å inwards.", "No run was made at a negative charge, since the search stops where PBEsol shows no level of the defect's own for more electrons, so such a state isn't ruled out.", "The charge +1 is stable by only 0.07 eV, which is within this method's error, so it may not be stable at all."]}, "run_times": {"this_property": ["Our DFT code, r²SCAN DFPT permittivity and Born charges with their ground state (8 atoms, 75 k-points, further k-points of its own for the field's response): 14 s on 4 vCPUs (AMD EPYC).", "Our DFT code, RPA@r²SCAN dielectric matrix at one q-point with its ground state (8 atoms, 9 k-points, 1,131 empty bands, 150 eV screening cutoff): 23 s on 16 vCPUs (Intel Xeon).", "Our DFT code, DD-RSH-CAM single point (8 atoms, 75 k-points): 16 s on 16 vCPUs (Intel Xeon).", "Our DFT code, DD-RSH-CAM's screened stand-in single point with band energies (8 atoms, 75 k-points, bands at 1 k-point): 25 s on 16 vCPUs (Intel Xeon).", "Our DFT code, r²SCAN single point (8 atoms, 75 k-points): 5 s on 4 vCPUs (Intel Xeon).", "Our DFT code, HSE06 single point with band energies (8 atoms, 75 k-points, bands at 1 k-point): 10 s on 16 vCPUs (AMD EPYC).", "Our DFT code, r²SCAN single point with band energies (8 atoms, 147 k-points, bands at 4 k-points): 6 s on 4 vCPUs (Intel Xeon).", "Our DFT code, r²SCAN DFPT Γ-point phonons, permittivity and Born charges with their ground state (8 atoms, 75 k-points, further k-points of its own for the field's response): 25 s on 4 vCPUs (AMD EPYC).", "pydefect, finite-size charge corrections, 8 runs: 2 to 3 s each on 4 vCPUs, summing to 18 s.", "Its runs, timed or not, include those on the perfect crystal, and the semilocal search for the defect's structures."]}}